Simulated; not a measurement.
{"series": "Crystals of M2(C7H16NO2)2(Me)4 (C7H16NO2 is COCCNCC(C)(C)[O-]; Me is [CH3-])", "what_changes": "the metal M, or the crystal's form", "about": "These values are gathered from the members' own records, and the series may have further members that aren't given here. A pair of members is compared in the methods that have both. The methods disagree on it if two put it in opposite orders, each by more than any stated margin, and it's otherwise too close to tell if one is within that margin. Signs are counted likewise. A percentage is null where the mean size is within the margin. Agreement between methods doesn't show that they're right.", "quantities": [{"quantity": "the static energy of sublimation, in kJ/mol", "methods_and_checks": ["Plane-wave PAW DFT in VASP 6.6.1, at 520 eV, without spin–orbit coupling. rev-vdW-DF2 relaxed the crystal, with its cell and in its starting symmetry unless a mode at Γ proved clearly unstable, and the free molecule. r²SCAN-D4, r²SCAN+rVV10 and, in all but the dearest crystals, PBE0-D4 are single points on those structures. The compound is taken to stay this crystal and to evaporate whole: melting, other crystal forms, the loss of a ligand and decomposition weren't calculated, so a value doesn't show that it can be sublimed. In a check against measurements, rev-vdW-DF2 met our marks for enthalpies and temperatures, but missed our mark for changes between like compounds. They're mostly halides, carbonyls, cyclopentadienyls and β-diketonates, with no amide or alkoxide. Some vibrations, single points and gases' shapes were redone after its first scores. On 69 measured crystals the enthalpy's mean error was 13% in rev-vdW-DF2, 13% in r²SCAN-D4, 19% in r²SCAN+rVV10 and 11% in PBE0-D4, with biases of +8%, +3%, +17% and +3%. Part of that is the measurements', as two of one compound differ by 13% on average, in the 39 that have several. In rev-vdW-DF2 the change between 92 like pairs was off by 14 kJ/mol (81% of its mean size), with the right sign in 40 of the 53 changes of 10 kJ/mol or more. On 29, the kelvins at which a measured pressure is reached were off by 8%, 12%, 8% and 12%, in that order of methods, and the pressures by a mean 1.0, 1.6, 1.0 and 1.7 powers of ten. For the 16 metal-organics, hypothetical packings included, log10 of the calculated pressure over the measured one averaged +1.2, +1.9, +0.1 and +2.4, and 9 M(acac)3's entropies of sublimation were 12 to 20% too high, which r²SCAN+rVV10's high enthalpies offset. Hypothetical packings were off by 24% in 25 enthalpies and 15% in 6 temperatures, in rev-vdW-DF2. The worst temperature, ZrBr4's, was off by -44%."], "members": [{"member": "Al2(C7H16NO2)2(Me)4 in P-1, COD 4083481", "rev-vdW-DF2": 153.0, "r²SCAN-D4": 135.3, "r²SCAN+rVV10": 156.6, "PBE0-D4": 124.9}, {"member": "Ga2(C7H16NO2)2(Me)4 in P-1, hypothetical, packed as its analogue in COD 4083481", "rev-vdW-DF2": 149.0, "r²SCAN-D4": 136.1, "r²SCAN+rVV10": 155.2, "PBE0-D4": 127.5}, {"member": "In2(C7H16NO2)2(Me)4 in P-1, hypothetical, packed as its analogue in COD 4083481", "rev-vdW-DF2": 151.4, "r²SCAN-D4": 135.7, "r²SCAN+rVV10": 157.3, "PBE0-D4": 127.7}], "agreement": {"margin": 2.0, "all methods": {"on_each_member's_sign": {"agree": 3, "disagree": 0}, "on_each_pair's_order": {"agree": 0, "disagree": 1, "too_close_to_tell": 2}}, "r²SCAN-D4 against rev-vdW-DF2": {"on_each_member's_sign": {"agree": 3, "disagree": 0}, "on_each_pair's_order": {"agree": 0, "disagree": 0, "too_close_to_tell": 3}, "mean_difference": -15.4, "mean_absolute_difference_as_percent_of_the_mean_size": 10.2, "mean_absolute_difference_in_changes_between_members_as_percent_of_their_mean_size": 120.0}, "r²SCAN+rVV10 against rev-vdW-DF2": {"on_each_member's_sign": {"agree": 3, "disagree": 0}, "on_each_pair's_order": {"agree": 1, "disagree": 0, "too_close_to_tell": 2}, "mean_difference": 5.23, "mean_absolute_difference_as_percent_of_the_mean_size": 3.5, "mean_absolute_difference_in_changes_between_members_as_percent_of_their_mean_size": 65.0}, "PBE0-D4 against rev-vdW-DF2": {"on_each_member's_sign": {"agree": 3, "disagree": 0}, "on_each_pair's_order": {"agree": 0, "disagree": 1, "too_close_to_tell": 2}, "mean_difference": -24.4, "mean_absolute_difference_as_percent_of_the_mean_size": 16.2, "mean_absolute_difference_in_changes_between_members_as_percent_of_their_mean_size": 165.0}}}]}